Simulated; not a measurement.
{"formula": "Sc2CuAl3", "space_group": "R-3m", "property": "optical response and colour of a metal", "method": {"name": "r²SCAN", "program": "dft", "known_error": "In our tests on 21 metals, its reflectance near 633 nm missed the measured one by 4 percentage points in the median, but by 19 to 28 in copper, TiN and AuAl₂, and in an earlier test by 38 in VN."}, "notes": ["The spectrum is that of independent particles, without local fields or spin–orbit coupling. The free electrons' damping isn't calculated, but taken as 0.1 eV. The transitions between bands are smeared by 0.1 eV, and their lifetimes, which would smooth peaks and dips, are left out.", "A reflectance is a flat surface's at normal incidence, and the colour is that of its mirror reflection in daylight. They and ε are means over polarisations. The film is free-standing and has that mean ε, and the sunlight is AM1.5G. The sphere is far smaller than the wavelength, and a value for a range is a mean over photon energy.", "The lowest plasmon is taken as the first energy at which ε₁ rises through zero with an ε₂ under 2, or under 5 if that zero is sharp. The strongest peak of energy loss can lie far higher. Over 8 eV ε₁ often grazes zero, so the plasmon can be many eV wide, and another zero could have counted. Its energy hasn't been tested against measurement."], "caution": "The crystal's structure or ground state is in some doubt; see the notes after the results.", "values": {"unscreened_plasma_energy_of_free_electrons_eV": 4.77, "least_unscreened_plasma_energy_over_polarisations_eV": 4.61, "polarisation_of_plasmon_and_onset": "none, as they are those of the mean ε", "lowest_plasmon_eV": 15.25, "interband_onset_eV": null, "reflectance_percent": {"450 nm": 47, "550 nm": 52, "633 nm": 54, "650 nm": 56}, "permittivity_at_633_nm": {"ε1": -3.4, "ε2": 15}, "interband_ε2": {"0.5 eV": 67, "0.75 eV": 41, "1 eV": 24, "1.25 eV": 17, "1.5 eV": 23, "2 eV": 15, "3 eV": 11, "5 eV": 13}, "plasmonic_quality_−ε1/ε2_at_633_nm": 0.22, "colour_CIELAB": {"L*": 77, "a*": 1, "b*": 5, "C*": 5}, "sunlight_absorbed_by_an_opaque_piece_percent": 41, "daylight_through_a_10_nm_film_percent": 30, "width_of_hyperbolic_range_eV": 0.0, "absorption_of_a_small_sphere_in_water_um2_per_um3": {"400 to 700 nm": 19, "700 to 1350 nm": 6.1}, "mean_interband_ε2_from_800_to_2500_nm": 30}, "structure": {"cell": {"a": 5.329, "c": 12.47}, "sites": [["Sc", "6c", 0, 0, 0.3754], ["Cu", "3a", 0, 0, 0], ["Al", "9d", 0.5, 0, 0.5]], "relaxed_in": "r²SCAN", "starting_structure": "a calculated one, made by putting other elements into a structure from the Materials Project or the Crystallography Open Database and relaxing it with the learned potential PET-OMat"}, "ground_state": {"method": "r²SCAN", "program": "dft", "energy_above_hull_meV_per_atom": 0, "magnetic_order": "none", "kind_of_order_is_decided_in_this_method": false}, "notes_on_the_results": {"notes": ["The free electrons' plasma energy is 4.77 eV (4.6 across c and 5.1 along c). The mean ε₁ first rises through zero at 3.04 eV, but with an ε₂ of 11 that is too damped to count as a plasmon. The lowest zero that is sharp, or has little loss, is the plasmon at 15.25 eV.", "Up to 8 eV, the mean ε₂ of the transitions between bands has local peaks of 23 at 1.6 eV and 13 at 5.1 eV. It is already over 1 at 0.3 eV, the lowest energy that is looked at, so no onset is given. A clear window, in which it stays under 1 just above the plasmon, is looked for only where the plasmon lies under 5 eV.", "At 633 nm, depending on the polarisation, it reflects 56% across c and 52% along c, a contrast of 4 points.", "Between 0.5 and 5 eV, a small sphere of it in water absorbs with its most prominent peak at 4.68 eV, where its cross-section for each volume is 46 μm² per μm³ and ε is −0.14 + 9.6i for the polarisation that absorbs most. The sphere's plasmon needs ε₁ near −3.5 and a small ε₂.", "From 4.10 eV to 4.41 eV, ε₁ is negative for one polarisation and positive for another, and that is the widest of several such stretches. But to count as hyperbolic it has to be larger in size than ε₂ in both, and no such range is 0.05 eV wide. Within that stretch it comes nearest at 4.20 eV, where ε is 0.47 + 11i across c and −0.25 + 11i along c.", "The remaining notes are on the crystal's structure and ground state.", "The magnetic order is undecided, since the lowest states are too close to rank with confidence."]}, "run_times": {"this_property": ["r²SCAN single point with independent-particle optics (6 atoms, 676 k-points, 41 empty bands): 9.2 min on 4 vCPUs (AMD EPYC)."]}}